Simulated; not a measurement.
{"material": "amorphous Ge₄₂As₂₇Se₃₁", "nominal_atomic_percent": {"As": 27.0, "Ge": 42.0, "Se": 31.0}, "how_its_cells_were_made": "A learned potential (a NEP) cooled 6 melts of about 100 atoms (starting temperature 1200 K) at 0.7 K/ps, under 0.3 GPa, and another, PET-MAD, annealed them. VASP, in r²SCAN+rVV10 without spin, then relaxed each glass's atoms and volume at 0 K. The melts were cooled under a load, which was chosen to bring six trial glasses near their measured densities. So fast a quench leaves more disorder than a real glass has, and the composition may really crystallise or unmix.", "cell": "Number 4 of 6. One cell's values scatter about the glass's.", "atoms_in_the_cell": {"As": 28, "Ge": 43, "Se": 32}, "structure": {"method": "A learned potential's quench, last relaxed in r²SCAN+rVV10 by our DFT code.", "cubic_cell_side_angstrom": 13.81, "positions_angstrom": {"As": [[5.54, 6.99, 5.62], [3.76, 4.54, 13.65], [8.85, 10.02, 12.47], [12.02, 2.06, 6.77], [8.02, 2.85, 2.74], [11.46, 3.44, 3.54], [6.04, 3.7, 3.97], [13.39, 9.21, 9.06], [2.02, 3.86, 2.73], [6.34, 10.93, 10.11], [1.19, 6.83, 9.97], [11.03, 7.58, 11.02], [4.73, 1.26, 1.22], [11.19, 9.73, 9.9], [2.76, 4.35, 4.98], [3.62, 13.01, 11.67], [9.46, 2.26, 4.7], [7.27, 3.91, 13.44], [6.79, 1.33, 10.24], [4.29, 0.71, 9.82], [1.16, 1.72, 13.3], [9.27, 9.08, 2.04], [3.58, 2.11, 13.0], [10.63, 10.28, 0.32], [2.72, 11.14, 8.25], [7.36, 0.3, 12.46], [4.7, 5.47, 11.39], [2.05, 8.09, 6.39]], "Ge": [[12.67, 5.95, 10.04], [2.93, 10.85, 10.64], [10.52, 0.62, 2.25], [2.61, 4.8, 10.33], [9.72, 1.22, 12.4], [0.7, 1.9, 6.34], [9.64, 6.73, 1.29], [1.0, 3.68, 11.86], [3.42, 10.55, 0.43], [4.11, 12.94, 4.45], [5.63, 5.56, 7.76], [3.31, 6.72, 4.81], [7.04, 8.53, 9.83], [12.55, 0.81, 8.89], [6.19, 9.63, 6.56], [4.73, 7.56, 9.66], [0.54, 10.42, 10.96], [2.99, 0.23, 2.54], [9.93, 9.92, 7.59], [7.28, 9.62, 0.55], [1.43, 6.07, 7.62], [6.68, 6.15, 3.63], [4.43, 3.49, 2.15], [13.51, 10.08, 6.56], [9.53, 4.81, 2.85], [6.55, 3.75, 11.06], [4.49, 12.84, 8.02], [8.3, 13.74, 7.63], [7.91, 6.29, 13.37], [6.7, 11.79, 7.8], [10.17, 1.34, 9.93], [0.49, 4.43, 6.01], [7.97, 12.07, 4.07], [8.12, 12.06, 11.3], [10.48, 3.79, 8.29], [8.89, 3.98, 6.32], [2.69, 9.71, 2.7], [3.95, 9.08, 7.73], [13.41, 11.38, 1.74], [8.58, 6.95, 11.09], [11.73, 13.64, 5.72], [1.31, 0.11, 11.42], [11.88, 8.41, 13.17]], "Se": [[1.88, 12.53, 1.01], [7.97, 8.17, 7.63], [13.22, 12.47, 11.45], [11.37, 0.19, 13.78], [1.15, 1.32, 9.29], [1.53, 5.45, 13.43], [9.64, 12.34, 5.89], [11.46, 8.94, 5.97], [6.61, 3.43, 6.83], [3.23, 7.37, 2.55], [12.45, 13.21, 3.42], [8.92, 12.5, 1.98], [11.95, 6.51, 0.76], [9.62, 3.49, 13.25], [3.56, 10.68, 4.84], [12.9, 12.51, 7.49], [11.63, 5.92, 7.93], [3.88, 8.87, 11.57], [8.89, 6.01, 4.89], [12.52, 3.86, 11.18], [0.34, 9.65, 3.24], [8.24, 4.96, 9.76], [0.36, 9.04, 12.95], [3.24, 4.33, 8.04], [9.71, 12.72, 9.54], [3.45, 0.41, 6.33], [6.39, 13.73, 4.64], [7.27, 9.81, 4.36], [12.51, 5.33, 4.66], [5.71, 11.36, 1.06], [1.16, 1.66, 3.28], [6.05, 7.63, 0.14]]}}, "density": {"method": "The volume that VASP's r²SCAN+rVV10 gave after the learned potential's quench.", "known_error": "It was about 4% under the measured density in 32 chalcogenide glasses and films.", "g_per_cm3": 4.88}, "thermal_conductivity": {"method": "Calculated by the harmonic theory of Allen and Feldman, in r²SCAN+rVV10 without spin, by our plane-wave PAW DFT code. That relaxed the cell's atoms again at its volume, to 0.003 eV/Å, and found its force constants by perturbation theory, at 300 eV and Γ. They were interpolated to 4×4×4 wavevectors. The long-ranged forces of the Born charges are left out in this cell, and the levels there are smeared by 0.05 eV. A mode's diffusivity sums its couplings to the others by the heat flux, and we gave that sum's delta function a Gaussian's standard deviation of 0.44 meV, which is four spacings of the lower half of the modes. The modes have Bose–Einstein statistics, and the structure is frozen at every temperature. Anharmonicity, the long free paths of sound waves, any electrons' heat and a film's interfaces are left out.", "known_error": "It usually reads low, and it failed its check on changes. For about 35 chalcogenide glasses and films at room temperature, it gave a median of about 0.75 of the measured value, and 0.6 to 1.15 for eight in ten. Most bulk selenides read about 0.7, as did Ge₂Sb₂Te₅, the best-measured film, while one laboratory's films and two Te-rich glasses mostly read high. It followed the changes among bulk Ge–Ga–Se glasses, but among like tellurides it did worse than assuming none. Other temperatures are unchecked, and many such glasses soften or crystallise below 600 K.", "at_300_k_w_per_m_k": 0.209, "along_x_y_and_z_at_300_k_w_per_m_k": [0.21, 0.213, 0.205], "by_temperature_w_per_m_k": {"100 K": 0.185, "150 K": 0.199, "200 K": 0.205, "250 K": 0.208, "300 K": 0.209, "400 K": 0.211, "500 K": 0.212, "600 K": 0.212}, "notes_on_the_results": {"cautions": ["Its response to a field was very uneven, or off by over 10% by the program's estimate, so it was run again without the field."]}}, "run_times": ["r²SCAN+rVV10 relaxation, perturbation theory with a field and Allen–Feldman sums in our DFT code (103 atoms): 1,128 s on 16 vCPUs (AMD EPYC).", "r²SCAN+rVV10 relaxation, perturbation theory and Allen–Feldman sums in our DFT code (103 atoms): 862 s on 16 vCPUs (AMD EPYC)."]}